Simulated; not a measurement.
{"formula": "Ba2Pt2In", "space_group": "C2/c", "property": "electric field gradients and quadrupole couplings", "method": {"name": "r²SCAN", "program": "dft", "known_error": "These runs use's own PAW data, which differ from the ground state's."}, "notes": ["The gradients are for atoms at rest. Vzz is the tensor's principal value of largest size. A coupling is the size of eQVzz/h, for the isotope's tabulated quadrupole moment Q (Stone, IAEA, INDC(NDS)-0833, 2021).", "Spin–orbit coupling is left out, which can move the gradients at and beside Pt and In. In our tests it moved some heavy elements' by next to nothing, and Bi's in Bi₂Se₃ by over half.", "We haven't compared a gradient at Pt with measurement, so the known error doesn't cover it."], "caution": "Some of these results are doubtful; see the notes after them.", "structure": {"cell": {"a": 10.585, "b": 6.315, "c": 8.481, "beta": 102.9}, "sites": [["Ba", "8f", 0.1462, 0.1418, 0.1441], ["Pt", "8f", 0.1381, 0.3627, 0.5014], ["In", "4e", 0, 0.6237, 0.25]], "relaxed_in": "r²SCAN", "starting_structure": "a calculated one, made by putting other elements into a structure from the Materials Project or the Crystallography Open Database and relaxing it with the learned potential PET-OMat"}, "values": {"sites": {"Ba": {"Vzz_1e21_V_per_m2": -12.1, "asymmetry": 0.98, "isotope": "137Ba", "quadrupole_coupling_size_MHz": 69.1, "highest_NQR_line_MHz": 39.7}, "Pt": {"Vzz_1e21_V_per_m2": 28.8, "asymmetry": 0.5, "Vzz_axis": "at 89° to its shortest bond (to Pt)"}, "In": {"Vzz_1e21_V_per_m2": -4.07, "asymmetry": 0.24, "isotope": "115In", "quadrupole_coupling_size_MHz": 76.0, "highest_NQR_line_MHz": 12.6}}}, "ground_state": {"method": "r²SCAN", "program": "dft", "energy_above_hull_meV_per_atom": 5, "magnetic_order": "none"}, "notes_on_the_results": {"notes": ["By Löwdin's projections in the DFT code, Pt's d orbitals hold 9.12 electrons, and dxy + dx²−y² − (dxz + dyz)/2 − dz² is −0.12, with z along the axis of Vzz. These counts move charge from anions to cations, so they compare only between sites with like neighbours, and to about 0.03 electron. A positive imbalance makes Vzz more positive, but uneven p orbitals, which aren't counted, often outweigh it.", "The gradient at Pt is what is left of large parts that cancel.", "At Ba and In, a coarser mesh of k-points may change the gradient by up to a quarter, or by 0.04 × 10²¹ V/m² where it is small.", "Where the asymmetry is near 1, Vzz's sign and axis say little."]}, "run_times": {"this_property": ["r²SCAN single point with electric field gradients (10 atoms, 1,521 k-points): 47 s on 16 vCPUs (Intel Xeon).", "r²SCAN single point with electric field gradients on a coarser k-mesh as a check (10 atoms, 672 k-points): 84 s on 4 vCPUs (Intel Xeon).", "r²SCAN single point (10 atoms, 320 k-points): 15 s on 16 vCPUs (AMD EPYC).", "Together these used 22 vCPU-minutes."]}}